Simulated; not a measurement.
{"material": "amorphous In₅₈Si₂₅Mg₁₇ oxide", "family": "amorphous oxide semiconductors", "design": {"base": "In", "second": "Mg", "second_percent": 17, "third": "Si", "third_percent": 25, "fourth": null, "fourth_percent": 0}, "nominal_atomic_percent": {"In": 22.83, "Mg": 6.69, "O": 60.63, "Si": 9.84}, "method": "One cell of this glass, which learned potentials quenched from the melt and DFT then relaxed. One cell's values scatter about the glass's. Springs kept the hot anions from pairing. So fast a quench leaves more disorder than a real glass has, and the composition may really crystallise or unmix. VASP then calculated the cells in r²SCAN+rVV10 at one k-point, without spin. A cell counts as relaxed if no force is over 0.15 eV/Å. A learned potential proposes how the ions follow a strain or a field, and directions in which it slides are pinned. That can leave one cell's modulus a fifth too high. The moduli are Voigt's averages, an upper bound. Neighbours are counted within 1.32 times the cation's usual distance to its three nearest anions, and their means are over the cations. The mean bond length averages each kind of bond's median. The formation energy is from the elements' crystals and molecules, whose runs had their own cutoff and k-meshes, with no correction. The electrons' responses are plain r²SCAN's. The spectrum is of independent electrons on a finer mesh, with the empty bands raised by HSE06's shift. Tauc's line is fitted where α is 30,000 to 200,000 per cm, and no gap is given where it ends well below the cells' lowest transitions. The index is at 633 nm, from ε∞ in a finite field, with that spectrum's dispersion.", "check_against_measurements": {"summary": "Against measurements on dense films and bulk glasses of oxides and oxynitrides, this method's mean error, and its root-mean-square error in a change, were: density 1% low and 5% (45 cases); Young's modulus 18% low and 21% (29 cases); index 1% high and 3% (34 cases); dielectric constant κ 3% low and 37% (76 cases); Tauc gap 13% low and 23% (31 cases, and 1 with no value). Over amorphous materials of all sorts, they were 1% high and 2% for 50 bond lengths, and 1% high and 13% for 53 coordination numbers. No formation energy or thermal conductivity was compared.", "properties": {"density": {"bar": "met", "least_change_taken_as_resolved": "12%"}, "Young's modulus": {"bar": "missed, with an error in a change of 21% (23% among films), against a bar of 11% and 64% for predicting no change", "least_change_taken_as_resolved": "26%"}, "refractive index": {"bar": "missed, with an error in a change of 4.1% among films, against a bar of 3.5% and 19% for predicting no change", "least_change_taken_as_resolved": "7%"}, "dielectric constant κ": {"bar": "missed, with an error in a change of 37% (45% among films), against a bar of 15% and 90% for predicting no change", "least_change_taken_as_resolved": "57%"}, "mean bond length": {"bar": "missed, with an error in a change of 2.7% among films, against a bar of 2% and 22% for predicting no change", "least_change_taken_as_resolved": "4%"}, "mean coordination number": {"bar": "missed, with an error in a change of 13% (15% among films), against a bar of 10% and 69% for predicting no change", "least_change_taken_as_resolved": "17%"}}}, "atoms_in_the_cell": {"In": 22, "Mg": 7, "O": 60, "Si": 10}, "density_g_per_cm3": 5.174, "youngs_modulus_gpa": 97.809, "mean_coordination": 4.949, "mean_bond_length_angstrom": 2.026, "formation_energy_ev_per_atom": -2.306, "static_dielectric_constant": 10.345, "refractive_index": 1.874, "bulk_modulus_gpa": 91.409, "shear_modulus_gpa": 37.002, "electronic_dielectric_constant": 3.391, "hse06_gap_between_levels_at_gamma_ev": 2.831, "failures": [], "structure_from_the_learned_potential": {"cubic_cell_side_angstrom": 10.85, "positions_angstrom": {"In": [[6.955, 3.046, 10.395], [2.387, 2.295, 4.584], [2.448, 9.724, 4.722], [7.2, 1.173, 7.903], [0.316, 5.127, 5.49], [3.89, 2.808, 8.029], [8.137, 6.012, 6.547], [7.348, 9.356, 6.187], [8.03, 5.418, 2.896], [1.177, 10.656, 1.218], [1.216, 7.88, 10.343], [5.305, 0.98, 4.822], [5.415, 4.272, 5.242], [8.261, 2.935, 5.249], [3.141, 5.281, 10.028], [7.392, 8.771, 9.849], [9.837, 2.625, 1.839], [9.227, 8.67, 1.457], [10.054, 0.421, 4.301], [4.987, 4.422, 1.994], [0.357, 1.947, 7.355], [1.711, 7.429, 2.779]], "Mg": [[7.008, 1.93, 2.412], [4.31, 7.949, 0.943], [9.346, 1.114, 10.207], [5.204, 7.283, 4.241], [0.666, 7.959, 6.854], [1.65, 2.604, 10.717], [10.674, 5.49, 0.63]], "O": [[7.967, 6.918, 8.469], [1.811, 9.535, 6.819], [2.685, 1.191, 1.009], [10.319, 0.347, 8.418], [0.955, 5.751, 9.615], [3.975, 10.604, 6.03], [9.348, 9.794, 10.309], [7.054, 4.198, 6.53], [8.149, 7.09, 0.164], [9.143, 9.51, 5.035], [9.644, 4.642, 1.935], [8.821, 1.862, 3.459], [7.34, 9.575, 1.059], [6.486, 10.835, 3.252], [1.83, 6.449, 6.537], [1.283, 3.35, 6.026], [8.425, 2.315, 8.991], [10.381, 10.208, 2.388], [5.645, 2.102, 8.881], [9.067, 4.853, 4.78], [3.219, 3.841, 3.111], [4.162, 2.63, 5.871], [0.831, 2.897, 3.136], [2.395, 8.713, 1.277], [5.134, 2.204, 1.543], [6.964, 4.016, 1.599], [6.955, 0.545, 5.969], [6.366, 2.716, 4.179], [9.927, 7.151, 5.832], [0.55, 8.42, 4.255], [9.426, 5.062, 9.901], [0.087, 1.552, 0.449], [3.968, 5.952, 0.991], [6.737, 5.012, 9.836], [2.421, 1.162, 7.754], [7.331, 9.924, 8.172], [9.621, 1.622, 6.062], [3.269, 3.275, 9.936], [3.794, 9.856, 8.597], [1.104, 9.977, 10.086], [3.308, 8.076, 4.0], [1.246, 0.525, 4.683], [6.023, 5.559, 3.579], [8.122, 1.748, 0.771], [10.751, 8.357, 8.584], [3.662, 5.018, 7.909], [6.849, 7.511, 5.572], [3.699, 0.845, 3.401], [5.586, 8.288, 2.507], [4.81, 10.434, 1.287], [0.078, 7.351, 1.144], [3.069, 7.432, 9.667], [1.201, 5.52, 3.481], [0.464, 3.268, 9.024], [4.187, 5.889, 5.442], [8.995, 7.476, 3.249], [1.461, 4.357, 1.023], [4.216, 7.56, 7.404], [10.139, 5.059, 7.388], [5.372, 8.24, 9.953]], "Si": [[10.696, 4.759, 8.859], [4.191, 8.302, 8.85], [3.422, 6.213, 6.819], [8.005, 5.969, 9.807], [1.681, 4.185, 2.62], [6.1, 9.761, 2.107], [9.814, 8.108, 4.509], [2.983, 10.528, 7.354], [10.578, 9.841, 9.2], [4.094, 0.995, 1.768]]}}, "structure_relaxed_by_dft": {"cubic_cell_side_angstrom": 10.811, "positions_angstrom": {"In": [[6.917, 3.033, 10.353], [2.377, 2.288, 4.577], [2.446, 9.696, 4.687], [7.268, 1.206, 7.846], [0.299, 5.113, 5.46], [3.907, 2.793, 8.019], [8.095, 5.983, 6.533], [7.293, 9.33, 6.16], [7.992, 5.426, 2.868], [1.173, 10.618, 1.215], [1.203, 7.858, 10.295], [5.281, 0.984, 4.814], [5.382, 4.252, 5.213], [8.222, 2.93, 5.21], [3.107, 5.258, 10.008], [7.379, 8.749, 9.806], [9.8, 2.622, 1.819], [9.195, 8.646, 1.458], [10.01, 0.426, 4.295], [4.976, 4.406, 1.97], [0.36, 1.951, 7.329], [1.728, 7.385, 2.757]], "Mg": [[6.991, 1.906, 2.401], [4.291, 7.934, 0.94], [9.318, 1.117, 10.169], [5.178, 7.246, 4.223], [0.653, 7.932, 6.823], [1.666, 2.58, 10.66], [10.628, 5.479, 0.627]], "O": [[7.94, 6.897, 8.452], [1.8, 9.502, 6.795], [2.681, 1.183, 0.987], [10.261, 0.364, 8.385], [0.926, 5.743, 9.589], [3.975, 10.553, 6.012], [9.326, 9.758, 10.285], [7.014, 4.163, 6.511], [8.109, 7.047, 0.195], [9.106, 9.479, 5.033], [9.623, 4.638, 1.949], [8.784, 1.861, 3.441], [7.322, 9.556, 1.05], [6.459, 10.774, 3.265], [1.807, 6.418, 6.519], [1.269, 3.347, 5.999], [8.443, 2.373, 8.964], [10.332, 10.193, 2.385], [5.667, 2.07, 8.833], [9.021, 4.844, 4.754], [3.219, 3.812, 3.096], [4.141, 2.616, 5.858], [0.83, 2.871, 3.117], [2.388, 8.703, 1.278], [5.132, 2.182, 1.536], [6.957, 4.007, 1.568], [6.949, 0.564, 5.933], [6.327, 2.711, 4.139], [9.883, 7.122, 5.814], [0.551, 8.378, 4.226], [9.364, 5.025, 9.877], [0.098, 1.547, 0.442], [3.91, 5.946, 1.025], [6.659, 5.004, 9.797], [2.418, 1.17, 7.731], [7.341, 9.914, 8.139], [9.569, 1.622, 6.056], [3.316, 3.257, 9.942], [3.786, 9.823, 8.582], [1.107, 9.947, 10.032], [3.311, 8.044, 3.986], [1.234, 0.526, 4.688], [5.994, 5.535, 3.556], [8.092, 1.729, 0.762], [10.688, 8.325, 8.538], [3.639, 4.987, 7.889], [6.807, 7.478, 5.555], [3.676, 0.828, 3.386], [5.586, 8.228, 2.491], [4.793, 10.374, 1.286], [0.085, 7.329, 1.151], [3.064, 7.405, 9.648], [1.208, 5.494, 3.473], [0.492, 3.262, 9.001], [4.157, 5.86, 5.413], [8.938, 7.459, 3.236], [1.459, 4.34, 1.005], [4.202, 7.526, 7.378], [10.074, 5.017, 7.357], [5.372, 8.202, 9.92]], "Si": [[10.638, 4.735, 8.831], [4.186, 8.269, 8.822], [3.4, 6.182, 6.795], [7.947, 5.94, 9.788], [1.683, 4.163, 2.604], [6.087, 9.709, 2.105], [9.774, 8.08, 4.492], [2.975, 10.491, 7.336], [10.536, 9.812, 9.153], [4.081, 0.979, 1.755]]}}, "run_times": ["melt and quench on the learned potential PET-MAD-S 1.6 (with VASP's single points, to correct its pressure), 6 runs (99 to 104 atoms): 2,769 to 5,750 s each on 16 vCPUs (AMD EPYC).", "r²SCAN+rVV10 relaxation in VASP, 6 runs (99 to 104 atoms): 506 to 1,991 s each on 16 vCPUs (AMD EPYC).", "r²SCAN response to a field in VASP, 4 runs (99 to 104 atoms): 1,506 to 2,562 s each on 16 vCPUs (AMD EPYC).", "r²SCAN+rVV10 force constants in VASP, 4 runs (99 to 104 atoms): 665 to 1,199 s each on 16 vCPUs (AMD EPYC, Intel Xeon).", "r²SCAN+rVV10 elastic constants in VASP, 6 runs (99 to 104 atoms): 985 to 1,586 s each on 16 vCPUs (AMD EPYC, Intel Xeon).", "HSE06 levels in VASP, 4 runs (99 to 104 atoms): 178 to 314 s each on 16 vCPUs (AMD EPYC, Intel Xeon).", "r²SCAN optical spectrum in VASP, 4 runs (99 to 104 atoms): 903 to 1,622 s each on 16 vCPUs (AMD EPYC)."]}